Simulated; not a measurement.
{"formula": "Ni2Fe3V(PO4)6", "space_group": "R3", "property": "relaxed structure and formation energy", "method": {"name": "r²SCAN+U (U = 2.4 eV on Ni, 2.5 eV on Fe and 1 eV on V)", "program": "dft", "known_error": "On oxides and halides with a U in our tests, it missed measured formation enthalpies by 0.03 eV per atom and volumes by 1% on average. Its competing phases and elements may have used any of our builds. Put on one zero, their energies agreed within 0.13 meV per atom in nine of ten, but about one magnetic run in fifty ended in another state."}, "notes": ["A learned potential took the relaxation's first steps, and DFT finished it. No distortion of lower symmetry was looked for, except any that an order of spins or orbitals brings, so the crystal may be unstable against one.", "The hull is built from a list of measured and predicted phases of these elements, in the same method. Most of those were relaxed by a learned potential and then loosely by DFT, which in a few left the potential's cell as it was.", "The energies of the metals with a U, and of O₂, F₂ and Cl₂, each have a shift that is fitted to measured formation enthalpies.", "A label such as Ni1 counts that element's sites, in the structure's order.", "The formation energy is relative to Ni's fitted energy, Fe's fitted energy, V's fitted energy, black P (measured enthalpies usually start from red P or else from white P, which lies higher) and O₂'s fitted energy.", "Our list of phases has no other structure of this formula, so none was compared.", "The relaxed crystal is itself among the listed phases, one from the Materials Project.", "In our tests on oxides, the gap in r²SCAN with a U missed measured ones by 0.5 eV on average, and was about as often too wide as too narrow.", "r²SCAN+U can choose the wrong magnetic order, or give one to a crystal that really has none."], "caution": "Some of these results are doubtful; see the notes after them.", "values": {"formation_energy_eV_per_atom": -2.176, "energy_above_hull_meV_per_atom": 30, "band_gap_eV": 1.56, "gap_is_direct": false, "least_direct_gap_eV": 1.58, "density_g_per_cm3": 3.53, "volume_Å3_per_atom": 11.84, "magnetic_order": "ferrimagnetic", "kind_of_order_is_decided_in_this_method": false, "net_moment_μB_per_formula_unit": 1.0, "dimensions_of_bonding": 3, "is_polar": true, "nearest_neighbours_Å": {"P–O": 1.5, "V–O": 1.79, "Fe–O": 1.91, "Ni–O": 2.1}, "neighbours": {"Ni1": "6 O (3 at 2.10 and 3 at 2.11 Å) [NiO₆ octahedron, angles 76 to 104°]", "Ni2": "6 O (3 at 2.13 and 3 at 2.14 Å)", "Fe1 and Fe2": "6 O at 1.91 to 2.06 Å [FeO₆ octahedron, angles 78 to 100°]", "Fe3": "6 O (3 at 1.93 and 3 at 2.11 Å) [FeO₆ octahedron, angles 76 to 100°]", "V": "6 O (3 at 1.79 and 3 at 1.97 Å) [VO₆ octahedron, uneven bonds, angles 78 to 97°]", "P1 and P2": "4 O at 1.50 to 1.59 Å", "O1": "1 P at 1.59 Å and 1 V at 1.79 Å (P–O–V 158°)", "O2": "1 P at 1.58 Å, 1 V at 1.97 Å and 1 Ni at 2.14 Å", "O3, O7 and O8": "1 P at 1.53 to 1.54 Å, 1 Ni at 2.10 to 2.13 Å and 1 Fe at 2.04 to 2.11 Å", "O4, O5 and O6": "1 P at 1.50 to 1.52 Å and 1 Fe at 1.91 to 1.93 Å (P–O–Fe 150 to 153°)"}, "shortest_distances_of_other_pairs_Å": {"Ni–Fe": 2.85, "Ni–V": 2.95}, "lowest_mixture_of_other_formulas": [{"formula": "FePO4", "space_group": "P-1", "share_of_atoms": 0.5, "formation_energy_eV_per_atom": -2.197, "structure_is_from": "the Materials Project"}, {"formula": "Ni2P2O7", "space_group": "P2_1/c", "share_of_atoms": 0.306, "formation_energy_eV_per_atom": -2.1, "structure_is_from": "the Materials Project"}, {"formula": "VO(PO4)", "space_group": "P4/n", "share_of_atoms": 0.194, "formation_energy_eV_per_atom": -2.397, "structure_is_from": "the Materials Project"}], "energy_above_that_mixture_meV_per_atom": 30}, "structure": {"cell": {"a": 8.529, "c": 20.295}, "sites": [["Ni", "3a", 0, 0, 0.0007], ["Ni", "3a", 0, 0, 0.499], ["Fe", "3a", 0, 0, 0.1414], ["Fe", "3a", 0, 0, 0.6432], ["Fe", "3a", 0, 0, 0.8555], ["V", "3a", 0, 0, 0.3535], ["P", "9b", 0.039, 0.369, 0.4151], ["P", "9b", 0.0379, 0.6684, 0.9143], ["O", "9b", 0.0116, 0.8253, 0.3089], ["O", "9b", 0.0092, 0.1715, 0.4206], ["O", "9b", 0.0226, 0.8361, 0.9287], ["O", "9b", 0.1375, 0.4622, 0.4779], ["O", "9b", 0.1459, 0.4607, 0.3539], ["O", "9b", 0.1469, 0.6845, 0.8542], ["O", "9b", 0.1648, 0.483, 0.74], ["O", "9b", 0.1674, 0.6855, 0.24]], "relaxed_in": "r²SCAN+U (U = 2.4 eV on Ni, 2.5 eV on Fe and 1 eV on V)", "before_relaxation": {"source": "a calculated one from the Materials Project", "space_group": "R3", "cell": {"a": 8.597, "c": 20.478}, "sites": [["Ni", "3a", 0, 0, 0], ["Ni", "3a", 0, 0, 0.5003], ["Fe", "3a", 0, 0, 0.1418], ["Fe", "3a", 0, 0, 0.6438], ["Fe", "3a", 0, 0, 0.8545], ["V", "3a", 0, 0, 0.3544], ["P", "9b", 0.037, 0.3693, 0.4146], ["P", "9b", 0.0375, 0.6677, 0.9144], ["O", "9b", 0.0113, 0.8234, 0.309], ["O", "9b", 0.0126, 0.1737, 0.4209], ["O", "9b", 0.023, 0.8364, 0.9276], ["O", "9b", 0.1343, 0.4654, 0.477], ["O", "9b", 0.141, 0.4617, 0.3533], ["O", "9b", 0.1437, 0.679, 0.8542], ["O", "9b", 0.1633, 0.487, 0.7398], ["O", "9b", 0.1672, 0.684, 0.2408]]}}, "notes_on_the_results": {"notes": ["Through its 6 O, Ni1 shares faces with 2 Fe, and corners with 6 P. Through its 6 O, Ni2 shares faces with 1 Fe and 1 V, and corners with 6 P. Through its 6 O, each Fe shares a face with 1 Ni, and corners with 6 P. Through its 6 O, V shares a face with 1 Ni, and corners with 6 P. Through its 4 O, each P shares corners with 2 Ni, 3 Fe and 1 V.", "The FePO₄ in the mixture lies 17 meV per atom below a measured form, which is in space group P3_121 (COD 1518115).", "The magnetic order is undecided, since the lowest states are too close to rank with confidence.", "Occupations of the d shells' natural orbitals, out of 1 for each spin, with U = 2.5 eV on Fe and 2.4 eV on Ni and 1 eV on V: Ni1, majority 1.00 × 3, 0.99 × 2 and minority 1.00 × 3, 0.11 × 2; Ni2, majority 1.00 × 5 and minority 1.00 × 2, 0.99, 0.11 × 2; Fe1, majority 1.00, 0.99 × 4 and minority 0.22 × 2, 0.10 × 2, 0.07; Fe2, majority 1.00, 0.99 × 4 and minority 0.21 × 2, 0.11 × 2, 0.08. Other sites are left out.", "The band gap runs from the top of the valence bands at Γ in the minority spin to the bottom of the conduction bands at the zone-boundary point k = (0, 0, 1.5) in the other. The least direct gap within one spin lies at Γ. Here k is in the reciprocal axes of the conventional cell."]}, "run_times": {"relaxation_and_ground_state": ["The learned potential PET-OMat, first guess at the structure, which DFT may not use (36 atoms): 10 s on 4 vCPUs (Intel Xeon).", "r²SCAN+U single point, 46 runs (spin-polarised): from 6 s (36 atoms, 3×3×3 k-mesh, light settings) to 54 s (72 atoms, 49 k-points) on 16 vCPUs (AMD EPYC), summing to 19 min.", "r²SCAN+U relaxation (36 atoms, 3×3×3 k-mesh, spin-polarised, 6 steps): 24 s on 16 vCPUs (AMD EPYC).", "r²SCAN+U single point (36 atoms, 3×3×3 k-mesh, light settings): 53 s on 4 vCPUs (AMD EPYC).", "r²SCAN+U single point with band energies, 2 runs (36 atoms, 98 k-points, spin-polarised): 44 s (bands at 13 k-points) and 62 s (bands at 43 k-points) on 16 vCPUs (AMD EPYC).", "Together these used 5.6 vCPU-hours."]}}